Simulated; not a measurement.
{"material": "amorphous SiO₂/largely crystalline HfO₂ with an oxide layer of 50% Ce and 50% W", "family": "dipole layers between amorphous silica and largely crystalline hafnia", "design": {"dopant": "Ce", "codopant": "W", "share": 50}, "added_cations_1e14_per_cm2": {"Ce": 3.63, "W": 3.63}, "method": "Learned potentials made this structure. NEP89 quenched the two films, and PET-MAD relaxed them, and then, with every mass set to 25 u, melted the middle of the stack at 5000 K, held it at 3200 K for 4.5 ps, cooled it to 1400 K in 9 ps and then to 100 K, and relaxed it. r²SCAN at 500 eV (PAW, Γ point, dipole correction) then relaxed it for up to 12 steps, towards 0.12 eV/Å. Atoms tagged 0 stayed where the potentials put them, and those tagged 2 moved as one body. The undoped stacks' and crystalline oxides' values were calculated beforehand in the DFT code, with the same PAW files. A threshold shift is the vacuum step of a blank, which is the same stack with a layer of HfO₂, less this stack's.", "check_against_measurements": "This method missed its check: for six elements, differences between mean shifts were 0.32 V off, where 0.25 was allowed and predicting no change gives 0.44. That supports a large change's direction, and not its size. The other quantities are unchecked. No measured shift was compared for Ce. No measured shift was compared for W.", "limits": "There is no silicon channel, gate metal or fixed charge, and the layer was put at the interface by hand. The potentials have no explicit long-range electrostatics. PET-MAD's energies favour large dipoles more than r²SCAN's do, so it probably exaggerates differences between layers. The slab's free faces can set its gap. The melt's height is fixed by an assumed volume for each oxide, which the added thickness mostly repeats.", "note": "This is one small glass. Its step scatters from glass to glass by 0.6 to 1.2 V, depending on the layer, so only the mean of many is a prediction. A state's shares are as the DFT code divides it among the atoms, and another division would give other shares.", "zero_of_the_shifts": "The blank only adds HfO₂ to HfO₂, which should shift nothing, yet its vacuum step lies 0.26 ± 0.05 V from that of the stack with no layer, for an unknown cause. So the zero of these shifts is unsure by about that much, and those from the blank were mostly more negative than the measured ones.", "threshold_shift_of_all_cells_V": {"mean": -0.465, "standard_error": 0.059, "cells": 124, "mean_from_the_stack_with_no_layer": -0.196}, "r2SCAN": {"vacuum_step_hafnia_less_silica_eV": -0.229, "slab_gap_eV": 0.553, "highest_filled_state_shares": {"O": 0.95, "Si": 0.0, "Hf": 0.04, "Ce": 0.0, "W": 0.0}, "lowest_empty_state_shares": {"O": 0.04, "Si": 0.0, "Hf": 0.0, "Ce": 0.96, "W": 0.0}, "threshold_shift_V": -0.721, "largest_force_left_eV_per_angstrom": 0.073, "dopants": {"Ce": {"effective_coordination_number": 4.45, "oxygen_bond_angstrom": 2.191, "share_of_its_oxygens_on_Si": 0.16, "share_of_its_oxygens_on_Hf": 0.53}, "W": {"effective_coordination_number": 4.43, "oxygen_bond_angstrom": 1.83, "share_of_its_oxygens_on_Si": 0.21, "share_of_its_oxygens_on_Hf": 0.37}}, "Si_O_Si_bridges": 44, "oxygens_on_one_Si": 8, "O_O_bonds": 0}, "structure_from_the_learned_potentials": {"cell_angstrom": [10.5, 10.5, 30.0], "elements": "O O O O Si O O Si O O O Si O O Si O O Si O O O O O O O O O O Si O Si O Si O O Si O Si O O O O Si O Si O O Si O O Si Si Si O O Si O O O O O Si Si O Si Si O Si Si Si O O O O O O O O O O Hf Hf Hf Hf Hf O Hf O O Hf Hf O O O O O O O O Hf O O O Hf Hf O Hf O O Hf Hf O Hf O O Hf O O O O O O Hf O O Hf Hf Hf O O Hf Hf Hf O Hf O O O O O O O O O O O Ce O W W Ce O O O O O W Ce Ce O O O O O O O O W O O O O", "tags": "0100001010110000100011001011011001110111011010101010100011111110001101102121212122212111221212222211221212211112222121111221121121112222111112211111111111111111111111111111", "positions_angstrom": [[1.927, 1.31, 7.575], [6.525, 6.603, 12.163], [3.949, 4.829, 5.803], [0.362, 1.265, 5.454], [1.901, 1.433, 5.942], [4.692, 8.739, 5.319], [8.316, 9.302, 16.908], [2.369, 4.428, 5.933], [8.421, 5.132, 19.121], [0.579, 6.617, 7.377], [1.045, 5.678, 11.879], [2.641, 5.341, 11.919], [9.398, 4.539, 7.154], [5.057, 4.369, 8.004], [8.849, 8.543, 5.999], [2.846, 0.21, 5.427], [0.458, 9.321, 12.11], [0.757, 1.27, 8.691], [10.086, 7.746, 5.278], [2.122, 8.178, 5.798], [8.414, 9.211, 12.051], [8.882, 5.868, 11.427], [7.41, 8.107, 5.366], [7.438, 3.297, 8.38], [5.415, 2.651, 9.991], [5.612, 6.641, 6.613], [4.754, 7.973, 9.486], [2.268, 8.388, 10.421], [5.364, 5.053, 6.573], [9.964, 3.623, 11.665], [2.346, 2.68, 13.103], [6.166, 9.104, 7.437], [8.04, 3.655, 6.903], [0.682, 2.435, 9.793], [0.043, 5.123, 9.485], [8.756, 8.385, 9.157], [9.86, 1.13, 7.886], [9.676, 8.94, 13.094], [10.477, 9.821, 18.925], [9.926, 7.476, 13.734], [2.357, 2.89, 5.38], [8.27, 9.882, 9.554], [7.417, 6.2, 10.837], [6.804, 4.389, 6.092], [0.059, 2.174, 11.287], [1.598, 4.3, 7.389], [4.369, 8.188, 12.038], [5.981, 8.136, 6.13], [6.81, 0.761, 11.232], [1.528, 5.65, 5.179], [5.408, 1.111, 10.478], [9.491, 1.085, 6.299], [6.104, 3.829, 9.143], [8.904, 10.156, 5.848], [3.611, 9.394, 7.625], [0.962, 7.053, 5.86], [2.903, 3.752, 11.976], [10.2, 8.137, 9.867], [7.642, 7.342, 9.727], [0.946, 10.442, 9.635], [6.595, 4.982, 10.177], [8.212, 10.492, 11.059], [3.683, 7.691, 10.659], [8.875, 8.168, 7.573], [4.966, 9.235, 8.516], [0.256, 5.11, 7.892], [3.433, 6.066, 10.699], [10.244, 5.096, 11.07], [3.306, 9.262, 6.026], [0.835, 9.102, 10.534], [5.244, 0.137, 9.222], [8.444, 2.309, 6.079], [2.602, 6.635, 24.759], [2.655, 0.01, 21.316], [2.598, 1.386, 24.762], [9.558, 0.229, 21.178], [6.099, 9.075, 24.818], [9.632, 5.39, 21.25], [4.346, 1.425, 22.808], [2.052, 2.451, 17.782], [9.6, 5.264, 23.288], [4.35, 2.678, 24.392], [0.851, 7.927, 24.39], [2.888, 2.573, 15.907], [7.848, 7.928, 24.389], [8.079, 3.914, 16.951], [0.823, 6.239, 20.425], [3.961, 2.665, 19.775], [7.849, 1.428, 22.807], [0.85, 2.677, 24.39], [1.085, 9.532, 20.57], [2.6, 9.076, 24.821], [2.172, 7.889, 20.576], [0.851, 4.149, 23.002], [0.846, 1.426, 22.806], [2.6, 3.826, 24.819], [9.598, 6.632, 24.76], [7.847, 6.677, 22.805], [9.942, 1.872, 17.996], [9.815, 3.789, 18.091], [6.098, 6.634, 24.76], [9.6, 3.823, 24.813], [3.665, 8.752, 16.949], [2.602, 0.014, 23.293], [6.223, 9.109, 18.144], [6.099, 1.385, 24.762], [6.099, 5.264, 23.289], [7.699, 7.521, 18.855], [2.11, 7.158, 15.618], [8.066, 6.498, 20.642], [2.809, 4.068, 18.97], [7.849, 9.4, 23.002], [6.1, 0.014, 23.292], [9.6, 9.072, 24.813], [6.1, 3.826, 24.816], [7.412, 5.801, 17.497], [4.347, 6.675, 22.803], [0.641, 9.163, 16.653], [9.034, 6.696, 16.581], [2.37, 0.063, 19.053], [6.08, 6.006, 20.978], [4.349, 4.148, 23.002], [4.349, 7.926, 24.39], [7.906, 1.47, 15.91], [9.806, 7.838, 20.424], [7.85, 2.678, 24.39], [4.129, 0.747, 20.081], [4.215, 6.91, 20.61], [4.35, 9.398, 23.003], [5.99, 7.295, 17.061], [0.994, 0.658, 17.741], [9.656, 8.131, 18.195], [9.601, 0.014, 23.29], [0.853, 9.4, 23.003], [2.6, 5.263, 23.289], [7.849, 4.15, 23.001], [6.08, 0.402, 21.178], [5.513, 5.494, 14.583], [3.735, 5.968, 18.865], [4.252, 0.763, 11.53], [0.57, 6.79, 18.455], [9.6, 1.382, 24.762], [0.849, 6.675, 22.805], [2.667, 5.363, 21.049], [6.702, 10.374, 13.852], [9.376, 1.09, 11.297], [6.356, 2.509, 17.432], [7.779, 2.252, 19.747], [2.307, 9.004, 15.858], [7.848, 0.764, 20.654], [4.625, 10.31, 13.393], [1.211, 1.79, 12.35], [0.87, 4.341, 19.391], [5.0, 8.508, 19.672], [2.193, 0.56, 16.067], [7.717, 10.034, 19.381], [5.116, 6.709, 13.373], [4.19, 6.239, 16.717], [0.129, 6.045, 15.256], [5.174, 8.063, 14.457], [3.34, 6.042, 13.23], [5.718, 4.666, 17.553], [6.046, 9.998, 16.24], [1.815, 3.523, 14.39], [5.391, 0.531, 18.528], [2.748, 9.376, 14.154], [3.442, 1.755, 13.871], [7.696, 10.304, 15.446], [0.205, 4.44, 16.453], [4.836, 2.356, 16.114], [9.276, 9.915, 14.363], [3.076, 4.45, 16.874]]}, "structure_after_r2SCAN": {"cell_angstrom": [10.5, 10.5, 30.0], "elements": "O O O O Si O O Si O O O Si O O Si O O Si O O O O O O O O O O Si O Si O Si O O Si O Si O O O O Si O Si O O Si O O Si Si Si O O Si O O O O O Si Si O Si Si O Si Si Si O O O O O O O O O O Hf Hf Hf Hf Hf O Hf O O Hf Hf O O O O O O O O Hf O O O Hf Hf O Hf O O Hf Hf O Hf O O Hf O O O O O O Hf O O Hf Hf Hf O O Hf Hf Hf O Hf O O O O O O O O O O O Ce O W W Ce O O O O O W Ce Ce O O O O O O O O W O O O O", "tags": "0100001010110000100011001011011001110111011010101010100011111110001101102121212122212111221212222211221212211112222121111221121121112222111112211111111111111111111111111111", "positions_angstrom": [[1.927, 1.31, 7.575], [6.488, 6.646, 12.151], [3.949, 4.829, 5.803], [0.362, 1.265, 5.454], [1.901, 1.433, 5.942], [4.692, 8.739, 5.319], [8.327, 9.681, 16.925], [2.369, 4.428, 5.933], [8.388, 5.506, 19.196], [0.579, 6.617, 7.377], [1.026, 5.798, 11.859], [2.615, 5.449, 11.95], [9.398, 4.539, 7.154], [5.057, 4.369, 8.004], [8.849, 8.543, 5.999], [2.846, 0.21, 5.427], [0.425, 9.392, 12.11], [0.757, 1.27, 8.691], [10.086, 7.746, 5.278], [2.122, 8.178, 5.798], [8.374, 9.312, 12.05], [8.862, 5.905, 11.414], [7.41, 8.107, 5.366], [7.438, 3.297, 8.38], [5.383, 2.684, 9.967], [5.612, 6.641, 6.613], [4.748, 7.988, 9.493], [2.251, 8.43, 10.431], [5.364, 5.053, 6.573], [10.001, 3.682, 11.663], [2.324, 2.799, 13.123], [6.166, 9.104, 7.437], [8.04, 3.655, 6.903], [0.709, 2.446, 9.785], [0.039, 5.144, 9.48], [8.744, 8.414, 9.159], [9.86, 1.13, 7.886], [9.629, 9.083, 13.098], [10.535, 10.231, 18.978], [9.837, 7.63, 13.77], [2.357, 2.89, 5.38], [8.281, 9.924, 9.534], [7.394, 6.238, 10.838], [6.804, 4.389, 6.092], [0.086, 2.23, 11.287], [1.598, 4.3, 7.389], [4.343, 8.287, 12.043], [5.981, 8.136, 6.13], [6.821, 0.849, 11.17], [1.528, 5.65, 5.179], [5.398, 1.15, 10.455], [9.491, 1.085, 6.299], [6.108, 3.85, 9.142], [8.904, 10.156, 5.848], [3.611, 9.394, 7.625], [0.962, 7.053, 5.86], [2.856, 3.86, 11.985], [10.18, 8.157, 9.882], [7.617, 7.389, 9.733], [0.934, 10.448, 9.626], [6.598, 5.012, 10.159], [8.214, 10.572, 11.025], [3.671, 7.752, 10.672], [8.875, 8.168, 7.573], [4.966, 9.235, 8.516], [0.256, 5.11, 7.892], [3.438, 6.132, 10.729], [10.243, 5.159, 11.068], [3.306, 9.262, 6.026], [0.812, 9.128, 10.544], [5.218, 0.141, 9.228], [8.444, 2.309, 6.079], [2.664, 7.11, 24.775], [2.736, 0.459, 21.323], [2.66, 1.861, 24.778], [9.604, 0.689, 21.183], [6.162, 9.55, 24.833], [9.697, 5.824, 21.26], [4.409, 1.9, 22.823], [2.112, 2.81, 17.792], [9.663, 5.739, 23.303], [4.412, 3.153, 24.408], [0.914, 8.402, 24.405], [2.922, 2.888, 15.918], [7.911, 8.403, 24.405], [8.101, 4.293, 17.014], [0.875, 6.656, 20.438], [4.043, 3.059, 19.734], [7.912, 1.903, 22.823], [0.913, 3.152, 24.406], [1.175, 9.96, 20.608], [2.663, 9.55, 24.837], [2.234, 8.311, 20.573], [0.914, 4.624, 23.017], [0.908, 1.901, 22.821], [2.663, 4.302, 24.835], [9.661, 7.107, 24.775], [7.91, 7.152, 22.82], [9.983, 2.248, 18.059], [9.798, 4.145, 18.245], [6.161, 7.109, 24.775], [9.663, 4.298, 24.828], [3.668, 9.128, 16.942], [2.665, 0.489, 23.308], [6.255, 9.504, 18.161], [6.162, 1.86, 24.778], [6.162, 5.739, 23.304], [7.714, 7.93, 18.897], [2.088, 7.507, 15.642], [8.114, 6.922, 20.686], [2.845, 4.435, 18.954], [7.912, 9.876, 23.017], [6.162, 0.489, 23.308], [9.663, 9.547, 24.829], [6.163, 4.301, 24.832], [7.413, 6.185, 17.579], [4.41, 7.15, 22.818], [0.618, 9.508, 16.689], [9.007, 7.063, 16.63], [2.433, 0.457, 19.054], [6.117, 6.44, 20.994], [4.412, 4.623, 23.018], [4.412, 8.401, 24.405], [7.919, 1.797, 15.858], [9.841, 8.257, 20.437], [7.913, 3.153, 24.406], [4.201, 1.147, 20.079], [4.258, 7.304, 20.627], [4.412, 9.874, 23.019], [6.001, 7.662, 17.096], [1.031, 1.036, 17.776], [9.676, 8.57, 18.268], [9.664, 0.488, 23.306], [0.916, 9.875, 23.019], [2.663, 5.738, 23.305], [7.912, 4.625, 23.016], [6.147, 0.858, 21.174], [5.472, 5.696, 14.632], [3.782, 6.333, 18.864], [4.264, 0.836, 11.543], [0.57, 7.19, 18.46], [9.663, 1.856, 24.778], [0.911, 7.15, 22.821], [2.722, 5.8, 21.058], [6.719, 10.666, 13.816], [9.39, 1.156, 11.277], [6.405, 2.907, 17.436], [7.877, 2.714, 19.746], [2.281, 9.358, 15.89], [7.914, 1.21, 20.648], [4.649, 10.512, 13.45], [1.223, 1.856, 12.376], [0.92, 4.739, 19.411], [5.029, 8.919, 19.669], [2.207, 0.889, 16.081], [7.771, 10.486, 19.364], [5.088, 6.859, 13.366], [4.197, 6.606, 16.732], [0.113, 6.377, 15.416], [5.185, 8.248, 14.422], [3.311, 6.159, 13.262], [5.734, 5.019, 17.561], [6.052, 10.301, 16.182], [1.766, 3.657, 14.392], [5.454, 0.925, 18.505], [2.73, 9.672, 14.174], [3.493, 1.96, 13.881], [7.713, 10.616, 15.431], [0.208, 4.761, 16.584], [4.868, 2.699, 16.138], [9.256, 10.118, 14.33], [3.093, 4.807, 16.84]]}, "run_times": ["melt and quench of 2 cells with the learned potential PET-MAD, 64 runs (172 atoms): 3,196 to 5,453 s each on 4 vCPUs (AMD EPYC).", "r²SCAN relaxation, 128 runs (172 atoms): 432 to 8,788 s each on 16 vCPUs (AMD EPYC, Intel Xeon).", "HSE06 single point, 4 runs (172 atoms): 599 to 1,943 s each on 16 vCPUs (AMD EPYC, Intel Xeon)."]}